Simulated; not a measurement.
{"formula": "Li2ZrSnSe4", "space_group": "P2/m", "property": "orbital make-up of the electronic states", "method": {"name": "r²SCAN, with Löwdin's projections of the states", "program": "our DFT code", "known_error": "In our tests on 61 crystals, our DFT code and VASP agreed within 0.05 eV on a centre and 1 point on a share nine times in ten, but another choice of orbitals often changes a share by 10 to 60% of itself, and typically moves a centre by 0.1 eV, or by 0.3 for an early metal's d and 0.7 for a metal's p."}, "notes": ["Our DFT code projects the states on free atoms' orbitals, made orthogonal by Löwdin's method, and our own script averages over energy, so counts and shares are approximate.", "A shell's centre is the mean energy of the middle 80% of its filled states, over all its element's atoms, and its marks are the means around their 10% and 90% points. Its count includes its share of the bonds, so a formally empty shell has one too.", "Energies are from the Fermi level, and states are counted down to −17 eV. A shell may have gaps between its marks, so its centre is a mean and needn't be a level. Weight in a distant band can pull a mark far out, and the centre too.", "Densities of states are of both spins, and are converged to about 5%, except beside narrow peaks and in dips. Those at the Fermi level are averaged over about 0.1 eV, so beside a steep edge they take in its tail.", "The rest of the states lies in shells that aren't named, such as most elements' outer s, or in no orbital, as between the atoms. Most metals' empty p shells aren't projected on, so their neighbours' counts and shares take in part of that weight.", "These states are calculated without spin–orbit coupling, which would split Se 4p and Sn 5p."], "values": {"filled_shells": {"Zr 4d": {"electrons_per_atom": 2.6, "centre_eV": null, "lower_mark_eV": null, "upper_mark_eV": -1.1}, "Sn 5s": {"electrons_per_atom": 1.8, "centre_eV": -5.88, "lower_mark_eV": -9.6, "upper_mark_eV": -0.7}, "Sn 5p": {"electrons_per_atom": 1.7, "centre_eV": null, "lower_mark_eV": null, "upper_mark_eV": -2.6}, "Se 4p": {"electrons_per_atom": 4.8, "centre_eV": -3.42, "lower_mark_eV": -5.3, "upper_mark_eV": -1.8}}, "states_at_the_fermi_level_per_eV_per_atom": 0.11, "mean_states_per_eV_per_atom_in_ranges_from_the_fermi_level": {"−1.5 to 0 eV": 0.15, "−0.3 to 0 eV": 0.083, "0 to 0.3 eV": 0.14, "0 to 1.5 eV": 0.36}, "shares_at_the_fermi_level_percent": {"Zr 4d": 58, "Se 4p": 25, "Sn 5s": 10, "Sn 5p": 1, "the rest": 7}, "states_at_the_fermi_level_per_eV_per_atom_of_its_element": {"Zr 4d": 0.51, "Sn 5s": 0.09, "Sn 5p": 0.005, "Se 4p": 0.056}}, "structure": {"cell": {"a": 6.781, "b": 3.948, "c": 7.136, "beta": 109.93}, "sites": [["Li", "1a", 0, 0, 0], ["Li", "1f", 0, 0.5, 0.5], ["Zr", "1e", 0.5, 0.5, 0], ["Sn", "1g", 0.5, 0, 0.5], ["Se", "2m", 0.2566, 0, 0.7641], ["Se", "2n", 0.2502, 0.5, 0.2226]], "relaxed_in": "r²SCAN", "starting_structure": "a calculated one from the Alexandria database"}, "ground_state": {"method": "r²SCAN", "program": "our DFT code", "energy_above_hull_meV_per_atom": 55, "magnetic_order": "none"}, "repeats": [{"of": "the analysis of the shells", "report": ["Where the record gives no value, any figure that this repeat has for it isn't a value either.", "Our own script projected VASP's r²SCAN states of our DFT code's structure on free atoms' orbitals, made orthogonal by Löwdin's method, so counts and shares are approximate.", "Filled states per atom, of the shells that this analysis covers, with their centre, and in brackets their mean energies around the 10% and the 90% mark: Zr 4d, 2.6 electrons at −3.74 eV (−9.58 to −1.10); Sn 5s, 1.8 electrons at −5.84 eV (−9.50 to −0.67); Sn 5p, 1.7 electrons at −5.37 eV (−13.52 to −2.59); Se 4p, 4.8 electrons at −3.42 eV (−5.30 to −1.79).", "Energies are from the Fermi level, and states are counted down to −17 eV. A shell may have gaps between its marks, and a little weight in a distant band can pull either one far out."]}, {"of": "the analysis of the Fermi level", "report": ["Where the record gives no value, any figure that this repeat has for it isn't a value either.", "Our own script projected VASP's r²SCAN states of our DFT code's structure on free atoms' orbitals, made orthogonal by Löwdin's method, so counts and shares are approximate.", "States at the Fermi level, per eV and per atom of each element: Zr 4d 0.505, Sn 5s 0.090, Sn 5p 0.005 and Se 4p 0.055. So the states there are 58% Zr 4d, 10% Sn 5s, 1% Sn 5p, 25% Se 4p and 7% in other orbitals.", "All the states, of both spins, per eV and atom: 0.110 at the Fermi level. Below it they average 0.082 over 0.3 eV and 0.153 over 1.5 eV, and above it 0.137 and 0.360.", "Within 1.5 eV of the Fermi level, and averaged over about 0.1 eV, that density is highest (0.72) at +1.25 eV. It is lowest (0.079) at −0.15 eV."]}], "notes_on_the_results": {"notes": ["Part of Zr 4d lies far down, among the s bands, which pull its lower mark down to −9.6 eV, and can pull its centre too, which comes out at −3.74 eV, so neither is given as a value.", "Part of Sn 5p lies far down, among the s bands, which pull its lower mark down to −13.5 eV, and can pull its centre too, which comes out at −5.42 eV, so neither is given as a value.", "Within 1.5 eV of the Fermi level the density of states, per eV and atom and averaged over about 0.1 eV, is highest (0.73) at +1.25 eV. Within 1.5 eV of the Fermi level it is lowest (0.079) at −0.15 eV."]}, "run_times": {"this_property": ["Our DFT code, r²SCAN single point with density of states (8 atoms, 324 k-points, 1,870-point k-mesh for the density of states): 29 s on 16 vCPUs (Intel Xeon)."]}}